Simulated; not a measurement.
{"series": "A molecule breaks one of a surface atom's bonds (the proton's relay: none; the surface: amorphous SiO₂ with 4.1 OH per nm²; the site: 1; the bond: to *O (a back bond); the atom's end groups: F₃; the atom's bonds to the solid: 1; the earlier steps: 2 × HF)", "what_changes": "the etchant", "about": "These values are gathered from the members' own records, and the series may have further members that aren't given here. A pair of members is compared in the methods that have both. The methods disagree on it if two put it in opposite orders, each by more than any stated margin, and it's otherwise too close to tell if one is within that margin. Signs are counted likewise. A percentage is null where the mean size is within the margin. Agreement between methods doesn't show that they're right.", "quantities": [{"quantity": "the barrier from the lowest earlier minimum on the surface to the saddle, in eV", "methods_and_checks": ["Plane-wave PAW DFT on slabs in VASP 6.6.1, with no zero-point terms. A learned potential proposed the structures, r²SCAN+rVV10 converged them, and any other method is a single point on those. Where 17 saddles from the same search were set against experiments, mostly for small molecules on silicon and metals, r²SCAN+rVV10's energy from the gas was off by 0.38 eV on average (70% of their mean size), and too low in 16. Against seven measured activation energies of eliminations from silanes, halodisilanes and germanes in the gas, r²SCAN+rVV10 with zero-point terms was off by 0.18 eV on average (8%), and missed our mark on the changes between like reactions (0.28 eV off, or about 100% of their mean size). On those molecules ωB97M-V (7%) and CCSD(T) (5%) met our marks. The highest step of one atom's removal didn't predict the measured activation energies of eight whole etches of Si and SiO₂, and missed our mark. Three of those, all by halogens or their atoms, had a stage for which no path to a stable product was found, and the other five were off by 0.8 eV on average (about 80%). These checks, and any counts of repeated searches, are from calculations in our DFT code, another code. The quickest 26 of 28 steps that were searched afresh in both codes had the same sort of outcome, though in one a search found only a part of the path. Their r²SCAN+rVV10 barriers and other energies differed by a mean 0.018 eV (under 2%), and by at most 0.05 eV but for two reaction energies (0.13 and 0.28 eV), whose searches probably found different products. The other 2 weren't compared. RPBE has no dispersion term, so can put a state that dispersion binds, as it does a large adsorbed molecule, far too high. The methods' agreement is therefore also counted without it. A value “on a cluster” is a hybrid's on the slab, corrected to the named method on a cluster that is cut from it, and so isn't independent of that hybrid's."], "members": [{"member": "CF₄", "note": "Its own record lists a doubt.", "r²SCAN+rVV10": 2.78, "CCSD(T) on a cluster": 3.05, "HSE06-D3(BJ)": 2.99, "rev-vdW-DF2": 2.67, "RPBE": 2.88, "ωB97M-V on a cluster": 2.88}, {"member": "CHF₃", "note": "Its own record lists a doubt. Its saddle is very loose, or another motion's.", "r²SCAN+rVV10": 2.05, "CCSD(T) on a cluster": 2.28, "HSE06-D3(BJ)": 2.22, "rev-vdW-DF2": 1.99, "RPBE": 2.25, "ωB97M-V on a cluster": 2.13}, {"member": "CH₂F₂", "note": "Its own record lists a doubt.", "r²SCAN+rVV10": 2.04, "CCSD(T) on a cluster": 2.27, "HSE06-D3(BJ)": 2.21, "rev-vdW-DF2": 1.98, "RPBE": 2.24, "ωB97M-V on a cluster": 2.12}, {"member": "CH₃F", "note": "Its own record lists a doubt.", "r²SCAN+rVV10": 2.19, "CCSD(T) on a cluster": 2.46, "HSE06-D3(BJ)": 2.39, "rev-vdW-DF2": 2.08, "RPBE": 2.31, "ωB97M-V on a cluster": 2.3}, {"member": "COF₂", "note": "Its own record lists a doubt.", "r²SCAN+rVV10": 1.72, "CCSD(T) on a cluster": 1.99, "HSE06-D3(BJ)": 1.92, "rev-vdW-DF2": 1.63, "RPBE": 1.97, "ωB97M-V on a cluster": 1.86}, {"member": "Cl₂", "note": "Its value was withheld."}, {"member": "FNO", "note": "Its own record lists a doubt.", "r²SCAN+rVV10": 0.35, "CCSD(T) on a cluster": 0.39, "HSE06-D3(BJ)": 0.43, "rev-vdW-DF2": 0.38, "RPBE": 0.52, "ωB97M-V on a cluster": 0.38}, {"member": "HBr", "note": "Its own record lists a doubt.", "r²SCAN+rVV10": 1.24, "CCSD(T) on a cluster": 1.46, "HSE06-D3(BJ)": 1.26, "rev-vdW-DF2": 1.18, "RPBE": 1.22, "ωB97M-V on a cluster": 1.34}, {"member": "HCOOH", "note": "Only a later part of the step has a saddle."}, {"member": "H₂", "note": "Its own record lists a doubt.", "r²SCAN+rVV10": 2.39, "CCSD(T) on a cluster": 2.68, "HSE06-D3(BJ)": 2.39, "rev-vdW-DF2": 2.31, "RPBE": 2.42, "ωB97M-V on a cluster": 2.52}, {"member": "H₂S", "note": "Its own record lists a doubt.", "r²SCAN+rVV10": 1.5, "CCSD(T) on a cluster": 1.85, "HSE06-D3(BJ)": 1.57, "rev-vdW-DF2": 1.42, "RPBE": 1.61, "ωB97M-V on a cluster": 1.7}, {"member": "MeOH", "note": "Its own record lists a doubt.", "r²SCAN+rVV10": 1.21, "CCSD(T) on a cluster": 1.35, "HSE06-D3(BJ)": 1.21, "rev-vdW-DF2": 1.14, "RPBE": 1.08, "ωB97M-V on a cluster": 1.31}, {"member": "NH₃", "note": "Its own record lists a doubt.", "r²SCAN+rVV10": 1.72, "CCSD(T) on a cluster": 1.78, "HSE06-D3(BJ)": 1.7, "rev-vdW-DF2": 1.57, "RPBE": 1.54, "ωB97M-V on a cluster": 1.77}, {"member": "PF₃", "note": "Its own record lists a doubt.", "r²SCAN+rVV10": 1.77, "CCSD(T) on a cluster": 1.99, "HSE06-D3(BJ)": 1.88, "rev-vdW-DF2": 1.57, "RPBE": 1.77, "ωB97M-V on a cluster": 1.8}, {"member": "PF₅", "note": "Its own record lists a doubt.", "r²SCAN+rVV10": 1.23, "HSE06-D3(BJ)": 1.38, "rev-vdW-DF2": 1.29, "RPBE": 1.73, "ωB97M-V on a cluster": 1.26}, {"member": "SF₄", "note": "Its own record lists a doubt.", "r²SCAN+rVV10": 0.52, "CCSD(T) on a cluster": 0.61, "HSE06-D3(BJ)": 0.67, "rev-vdW-DF2": 0.57, "RPBE": 1.01, "ωB97M-V on a cluster": 0.61}], "agreement": {"margin": 0.03, "all methods but CCSD(T) on a cluster and RPBE and ωB97M-V on a cluster": {"on_each_member's_sign": {"agree": 14, "disagree": 0}, "on_each_pair's_order": {"agree": 83, "disagree": 1, "too_close_to_tell": 7}}, "all methods": {"on_each_member's_sign": {"agree": 14, "disagree": 0}, "on_each_pair's_order": {"agree": 80, "disagree": 6, "too_close_to_tell": 5}}, "HSE06-D3(BJ) against r²SCAN+rVV10": {"on_each_member's_sign": {"agree": 14, "disagree": 0}, "on_each_pair's_order": {"agree": 84, "disagree": 1, "too_close_to_tell": 6}, "mean_difference": 0.108, "mean_absolute_difference_as_percent_of_the_mean_size": 6.8, "mean_absolute_difference_in_changes_between_members_as_percent_of_their_mean_size": 12.3}, "rev-vdW-DF2 against r²SCAN+rVV10": {"on_each_member's_sign": {"agree": 14, "disagree": 0}, "on_each_pair's_order": {"agree": 84, "disagree": 1, "too_close_to_tell": 6}, "mean_difference": -0.0664, "mean_absolute_difference_as_percent_of_the_mean_size": 5.3, "mean_absolute_difference_in_changes_between_members_as_percent_of_their_mean_size": 10.4}, "RPBE against r²SCAN+rVV10": {"on_each_member's_sign": {"agree": 14, "disagree": 0}, "on_each_pair's_order": {"agree": 82, "disagree": 4, "too_close_to_tell": 5}, "mean_difference": 0.131, "mean_absolute_difference_as_percent_of_the_mean_size": 11.0, "mean_absolute_difference_in_changes_between_members_as_percent_of_their_mean_size": 28.7}, "ωB97M-V on a cluster against r²SCAN+rVV10": {"on_each_member's_sign": {"agree": 14, "disagree": 0}, "on_each_pair's_order": {"agree": 84, "disagree": 1, "too_close_to_tell": 6}, "mean_difference": 0.0907, "mean_absolute_difference_as_percent_of_the_mean_size": 5.6, "mean_absolute_difference_in_changes_between_members_as_percent_of_their_mean_size": 6.9}, "CCSD(T) on a cluster against r²SCAN+rVV10": {"on_each_member's_sign": {"agree": 13, "disagree": 0}, "on_each_pair's_order": {"agree": 73, "disagree": 1, "too_close_to_tell": 4}, "mean_difference": 0.206, "mean_absolute_difference_as_percent_of_the_mean_size": 12.5, "mean_absolute_difference_in_changes_between_members_as_percent_of_their_mean_size": 13.5}}}, {"quantity": "the largest rise on the whole way from the reactants to the products, any desorption included, in eV", "methods_and_checks": ["Plane-wave PAW DFT on slabs in VASP 6.6.1, with no zero-point terms. A learned potential proposed the structures, r²SCAN+rVV10 converged them, and any other method is a single point on those. Where 17 saddles from the same search were set against experiments, mostly for small molecules on silicon and metals, r²SCAN+rVV10's energy from the gas was off by 0.38 eV on average (70% of their mean size), and too low in 16. Against seven measured activation energies of eliminations from silanes, halodisilanes and germanes in the gas, r²SCAN+rVV10 with zero-point terms was off by 0.18 eV on average (8%), and missed our mark on the changes between like reactions (0.28 eV off, or about 100% of their mean size). On those molecules ωB97M-V (7%) and CCSD(T) (5%) met our marks. The highest step of one atom's removal didn't predict the measured activation energies of eight whole etches of Si and SiO₂, and missed our mark. Three of those, all by halogens or their atoms, had a stage for which no path to a stable product was found, and the other five were off by 0.8 eV on average (about 80%). These checks, and any counts of repeated searches, are from calculations in our DFT code, another code. The quickest 26 of 28 steps that were searched afresh in both codes had the same sort of outcome, though in one a search found only a part of the path. Their r²SCAN+rVV10 barriers and other energies differed by a mean 0.018 eV (under 2%), and by at most 0.05 eV but for two reaction energies (0.13 and 0.28 eV), whose searches probably found different products. The other 2 weren't compared. RPBE has no dispersion term, so can put a state that dispersion binds, as it does a large adsorbed molecule, far too high. The methods' agreement is therefore also counted without it. A value “on a cluster” is a hybrid's on the slab, corrected to the named method on a cluster that is cut from it, and so isn't independent of that hybrid's."], "members": [{"member": "CF₄", "note": "Its own record lists a doubt.", "r²SCAN+rVV10": 2.78, "CCSD(T) on a cluster": 3.05, "HSE06-D3(BJ)": 2.99, "rev-vdW-DF2": 2.67, "RPBE": 3.15, "ωB97M-V on a cluster": 2.88}, {"member": "CHF₃", "note": "Its own record lists a doubt. Its saddle is very loose, or another motion's.", "r²SCAN+rVV10": 2.05, "CCSD(T) on a cluster": 2.28, "HSE06-D3(BJ)": 2.22, "rev-vdW-DF2": 1.99, "RPBE": 2.52, "ωB97M-V on a cluster": 2.13}, {"member": "CH₂F₂", "note": "Its own record lists a doubt.", "r²SCAN+rVV10": 2.04, "CCSD(T) on a cluster": 2.27, "HSE06-D3(BJ)": 2.21, "rev-vdW-DF2": 1.98, "RPBE": 2.44, "ωB97M-V on a cluster": 2.12}, {"member": "CH₃F", "note": "Its own record lists a doubt.", "r²SCAN+rVV10": 2.19, "CCSD(T) on a cluster": 2.46, "HSE06-D3(BJ)": 2.39, "rev-vdW-DF2": 2.08, "RPBE": 2.42, "ωB97M-V on a cluster": 2.3}, {"member": "COF₂", "note": "Its own record lists a doubt.", "r²SCAN+rVV10": 1.72, "CCSD(T) on a cluster": 1.99, "HSE06-D3(BJ)": 1.92, "rev-vdW-DF2": 1.63, "RPBE": 2.02, "ωB97M-V on a cluster": 1.86}, {"member": "Cl₂", "note": "Its value was withheld."}, {"member": "FNO", "note": "Its own record lists a doubt.", "r²SCAN+rVV10": 0.54, "CCSD(T) on a cluster": 0.39, "HSE06-D3(BJ)": 0.43, "rev-vdW-DF2": 0.38, "RPBE": 0.53, "ωB97M-V on a cluster": 0.41}, {"member": "HBr", "note": "Its own record lists a doubt.", "r²SCAN+rVV10": 1.24, "CCSD(T) on a cluster": 1.46, "HSE06-D3(BJ)": 1.26, "rev-vdW-DF2": 1.18, "RPBE": 1.22, "ωB97M-V on a cluster": 1.34}, {"member": "HCOOH", "note": "Only a later part of the step has a saddle."}, {"member": "H₂", "note": "Its own record lists a doubt.", "r²SCAN+rVV10": 2.39, "CCSD(T) on a cluster": 2.68, "HSE06-D3(BJ)": 2.39, "rev-vdW-DF2": 2.31, "RPBE": 2.42, "ωB97M-V on a cluster": 2.52}, {"member": "H₂S", "note": "Its own record lists a doubt.", "r²SCAN+rVV10": 1.5, "CCSD(T) on a cluster": 1.85, "HSE06-D3(BJ)": 1.57, "rev-vdW-DF2": 1.42, "RPBE": 1.61, "ωB97M-V on a cluster": 1.7}, {"member": "MeOH", "note": "Its own record lists a doubt.", "r²SCAN+rVV10": 1.21, "CCSD(T) on a cluster": 1.35, "HSE06-D3(BJ)": 1.21, "rev-vdW-DF2": 1.14, "RPBE": 1.08, "ωB97M-V on a cluster": 1.31}, {"member": "NH₃", "note": "Its own record lists a doubt.", "r²SCAN+rVV10": 1.72, "CCSD(T) on a cluster": 1.78, "HSE06-D3(BJ)": 1.7, "rev-vdW-DF2": 1.57, "RPBE": 1.54, "ωB97M-V on a cluster": 1.77}, {"member": "PF₃", "note": "Its own record lists a doubt.", "r²SCAN+rVV10": 1.77, "CCSD(T) on a cluster": 1.99, "HSE06-D3(BJ)": 1.88, "rev-vdW-DF2": 1.57, "RPBE": 2.08, "ωB97M-V on a cluster": 1.8}, {"member": "PF₅", "note": "Its own record lists a doubt.", "r²SCAN+rVV10": 1.23, "HSE06-D3(BJ)": 1.38, "rev-vdW-DF2": 1.29, "RPBE": 2.13, "ωB97M-V on a cluster": 1.26}, {"member": "SF₄", "note": "Its own record lists a doubt. In r²SCAN+rVV10 its surface after the step lies 0.75 eV above the lowest product found, so a better way to the gas may need up to that much less.", "r²SCAN+rVV10": 0.8, "CCSD(T) on a cluster": 0.74, "HSE06-D3(BJ)": 0.79, "rev-vdW-DF2": 0.66, "RPBE": 1.09, "ωB97M-V on a cluster": 0.82}], "agreement": {"margin": 0.03, "all methods but CCSD(T) on a cluster and RPBE and ωB97M-V on a cluster": {"on_each_member's_sign": {"agree": 14, "disagree": 0}, "on_each_pair's_order": {"agree": 83, "disagree": 1, "too_close_to_tell": 7}}, "all methods": {"on_each_member's_sign": {"agree": 14, "disagree": 0}, "on_each_pair's_order": {"agree": 73, "disagree": 10, "too_close_to_tell": 8}}, "HSE06-D3(BJ) against r²SCAN+rVV10": {"on_each_member's_sign": {"agree": 14, "disagree": 0}, "on_each_pair's_order": {"agree": 84, "disagree": 1, "too_close_to_tell": 6}, "mean_difference": 0.0829, "mean_absolute_difference_as_percent_of_the_mean_size": 6.2, "mean_absolute_difference_in_changes_between_members_as_percent_of_their_mean_size": 16.6}, "rev-vdW-DF2 against r²SCAN+rVV10": {"on_each_member's_sign": {"agree": 14, "disagree": 0}, "on_each_pair's_order": {"agree": 84, "disagree": 1, "too_close_to_tell": 6}, "mean_difference": -0.0936, "mean_absolute_difference_as_percent_of_the_mean_size": 6.2, "mean_absolute_difference_in_changes_between_members_as_percent_of_their_mean_size": 9.3}, "RPBE against r²SCAN+rVV10": {"on_each_member's_sign": {"agree": 14, "disagree": 0}, "on_each_pair's_order": {"agree": 75, "disagree": 7, "too_close_to_tell": 9}, "mean_difference": 0.219, "mean_absolute_difference_as_percent_of_the_mean_size": 16.2, "mean_absolute_difference_in_changes_between_members_as_percent_of_their_mean_size": 44.1}, "ωB97M-V on a cluster against r²SCAN+rVV10": {"on_each_member's_sign": {"agree": 14, "disagree": 0}, "on_each_pair's_order": {"agree": 84, "disagree": 1, "too_close_to_tell": 6}, "mean_difference": 0.0743, "mean_absolute_difference_as_percent_of_the_mean_size": 5.6, "mean_absolute_difference_in_changes_between_members_as_percent_of_their_mean_size": 11.2}, "CCSD(T) on a cluster against r²SCAN+rVV10": {"on_each_member's_sign": {"agree": 13, "disagree": 0}, "on_each_pair's_order": {"agree": 73, "disagree": 1, "too_close_to_tell": 4}, "mean_difference": 0.18, "mean_absolute_difference_as_percent_of_the_mean_size": 12.6, "mean_absolute_difference_in_changes_between_members_as_percent_of_their_mean_size": 21.1}}}, {"quantity": "the saddle's energy from the gas, in eV", "methods_and_checks": ["Plane-wave PAW DFT on slabs in VASP 6.6.1, with no zero-point terms. A learned potential proposed the structures, r²SCAN+rVV10 converged them, and any other method is a single point on those. Where 17 saddles from the same search were set against experiments, mostly for small molecules on silicon and metals, r²SCAN+rVV10's energy from the gas was off by 0.38 eV on average (70% of their mean size), and too low in 16. Against seven measured activation energies of eliminations from silanes, halodisilanes and germanes in the gas, r²SCAN+rVV10 with zero-point terms was off by 0.18 eV on average (8%), and missed our mark on the changes between like reactions (0.28 eV off, or about 100% of their mean size). On those molecules ωB97M-V (7%) and CCSD(T) (5%) met our marks. The highest step of one atom's removal didn't predict the measured activation energies of eight whole etches of Si and SiO₂, and missed our mark. Three of those, all by halogens or their atoms, had a stage for which no path to a stable product was found, and the other five were off by 0.8 eV on average (about 80%). These checks, and any counts of repeated searches, are from calculations in our DFT code, another code. The quickest 26 of 28 steps that were searched afresh in both codes had the same sort of outcome, though in one a search found only a part of the path. Their r²SCAN+rVV10 barriers and other energies differed by a mean 0.018 eV (under 2%), and by at most 0.05 eV but for two reaction energies (0.13 and 0.28 eV), whose searches probably found different products. The other 2 weren't compared. RPBE has no dispersion term, so can put a state that dispersion binds, as it does a large adsorbed molecule, far too high. The methods' agreement is therefore also counted without it. A value “on a cluster” is a hybrid's on the slab, corrected to the named method on a cluster that is cut from it, and so isn't independent of that hybrid's."], "members": [{"member": "CF₄", "note": "Its own record lists a doubt.", "r²SCAN+rVV10": 2.47, "CCSD(T) on a cluster": 2.87, "HSE06-D3(BJ)": 2.82, "rev-vdW-DF2": 2.46, "RPBE": 3.15, "ωB97M-V on a cluster": 2.68}, {"member": "CHF₃", "note": "Its own record lists a doubt. Its saddle is very loose, or another motion's.", "r²SCAN+rVV10": 1.68, "CCSD(T) on a cluster": 2.03, "HSE06-D3(BJ)": 1.98, "rev-vdW-DF2": 1.73, "RPBE": 2.52, "ωB97M-V on a cluster": 1.86}, {"member": "CH₂F₂", "note": "Its own record lists a doubt.", "r²SCAN+rVV10": 1.66, "CCSD(T) on a cluster": 1.98, "HSE06-D3(BJ)": 1.93, "rev-vdW-DF2": 1.7, "RPBE": 2.44, "ωB97M-V on a cluster": 1.82}, {"member": "CH₃F", "note": "Its own record lists a doubt.", "r²SCAN+rVV10": 1.79, "CCSD(T) on a cluster": 2.12, "HSE06-D3(BJ)": 2.06, "rev-vdW-DF2": 1.75, "RPBE": 2.42, "ωB97M-V on a cluster": 1.95}, {"member": "COF₂", "note": "Its own record lists a doubt.", "r²SCAN+rVV10": 1.23, "CCSD(T) on a cluster": 1.59, "HSE06-D3(BJ)": 1.52, "rev-vdW-DF2": 1.23, "RPBE": 2.02, "ωB97M-V on a cluster": 1.46}, {"member": "Cl₂", "note": "Its value was withheld."}, {"member": "FNO", "note": "Its own record lists a doubt.", "r²SCAN+rVV10": -0.1, "CCSD(T) on a cluster": 0.03, "HSE06-D3(BJ)": 0.1, "rev-vdW-DF2": 0.0, "RPBE": 0.53, "ωB97M-V on a cluster": 0.03}, {"member": "HBr", "note": "Its own record lists a doubt.", "r²SCAN+rVV10": 0.85, "CCSD(T) on a cluster": 1.07, "HSE06-D3(BJ)": 0.85, "rev-vdW-DF2": 0.82, "RPBE": 1.22, "ωB97M-V on a cluster": 0.94}, {"member": "HCOOH", "note": "Only a later part of the step has a saddle."}, {"member": "H₂", "note": "Its own record lists a doubt.", "r²SCAN+rVV10": 2.31, "CCSD(T) on a cluster": 2.59, "HSE06-D3(BJ)": 2.29, "rev-vdW-DF2": 2.22, "RPBE": 2.44, "ωB97M-V on a cluster": 2.43}, {"member": "H₂S", "note": "Its own record lists a doubt.", "r²SCAN+rVV10": 1.08, "CCSD(T) on a cluster": 1.44, "HSE06-D3(BJ)": 1.12, "rev-vdW-DF2": 1.0, "RPBE": 1.49, "ωB97M-V on a cluster": 1.27}, {"member": "MeOH", "note": "Its own record lists a doubt.", "r²SCAN+rVV10": 0.44, "CCSD(T) on a cluster": 0.69, "HSE06-D3(BJ)": 0.56, "rev-vdW-DF2": 0.44, "RPBE": 1.07, "ωB97M-V on a cluster": 0.57}, {"member": "NH₃", "note": "Its own record lists a doubt.", "r²SCAN+rVV10": 0.76, "CCSD(T) on a cluster": 0.95, "HSE06-D3(BJ)": 0.78, "rev-vdW-DF2": 0.65, "RPBE": 1.12, "ωB97M-V on a cluster": 0.84}, {"member": "PF₃", "note": "Its own record lists a doubt.", "r²SCAN+rVV10": 1.38, "CCSD(T) on a cluster": 1.68, "HSE06-D3(BJ)": 1.55, "rev-vdW-DF2": 1.28, "RPBE": 2.08, "ωB97M-V on a cluster": 1.46}, {"member": "PF₅", "note": "Its own record lists a doubt.", "r²SCAN+rVV10": 0.76, "HSE06-D3(BJ)": 1.03, "rev-vdW-DF2": 0.95, "RPBE": 2.13, "ωB97M-V on a cluster": 0.91}, {"member": "SF₄", "note": "Its own record lists a doubt.", "r²SCAN+rVV10": 0.02, "CCSD(T) on a cluster": 0.2, "HSE06-D3(BJ)": 0.25, "rev-vdW-DF2": 0.15, "RPBE": 1.09, "ωB97M-V on a cluster": 0.19}], "agreement": {"margin": 0.03, "all methods but CCSD(T) on a cluster and RPBE and ωB97M-V on a cluster": {"on_each_member's_sign": {"agree": 12, "disagree": 1, "too_close_to_tell": 1}, "on_each_pair's_order": {"agree": 86, "disagree": 1, "too_close_to_tell": 4}}, "all methods": {"on_each_member's_sign": {"agree": 12, "disagree": 1, "too_close_to_tell": 1}, "on_each_pair's_order": {"agree": 77, "disagree": 6, "too_close_to_tell": 8}}, "HSE06-D3(BJ) against r²SCAN+rVV10": {"on_each_member's_sign": {"agree": 12, "disagree": 1, "too_close_to_tell": 1}, "on_each_pair's_order": {"agree": 87, "disagree": 1, "too_close_to_tell": 3}, "mean_difference": 0.179, "mean_absolute_difference_as_percent_of_the_mean_size": 15.4, "mean_absolute_difference_in_changes_between_members_as_percent_of_their_mean_size": 15.9}, "rev-vdW-DF2 against r²SCAN+rVV10": {"on_each_member's_sign": {"agree": 12, "disagree": 0, "too_close_to_tell": 2}, "on_each_pair's_order": {"agree": 87, "disagree": 1, "too_close_to_tell": 3}, "mean_difference": 0.00357, "mean_absolute_difference_as_percent_of_the_mean_size": 5.9, "mean_absolute_difference_in_changes_between_members_as_percent_of_their_mean_size": 11.4}, "RPBE against r²SCAN+rVV10": {"on_each_member's_sign": {"agree": 12, "disagree": 1, "too_close_to_tell": 1}, "on_each_pair's_order": {"agree": 78, "disagree": 6, "too_close_to_tell": 7}, "mean_difference": 0.671, "mean_absolute_difference_as_percent_of_the_mean_size": 56.8, "mean_absolute_difference_in_changes_between_members_as_percent_of_their_mean_size": 38.2}, "ωB97M-V on a cluster against r²SCAN+rVV10": {"on_each_member's_sign": {"agree": 12, "disagree": 0, "too_close_to_tell": 2}, "on_each_pair's_order": {"agree": 87, "disagree": 0, "too_close_to_tell": 4}, "mean_difference": 0.149, "mean_absolute_difference_as_percent_of_the_mean_size": 12.6, "mean_absolute_difference_in_changes_between_members_as_percent_of_their_mean_size": 6.0}, "CCSD(T) on a cluster against r²SCAN+rVV10": {"on_each_member's_sign": {"agree": 11, "disagree": 0, "too_close_to_tell": 2}, "on_each_pair's_order": {"agree": 77, "disagree": 0, "too_close_to_tell": 1}, "mean_difference": 0.282, "mean_absolute_difference_as_percent_of_the_mean_size": 23.3, "mean_absolute_difference_in_changes_between_members_as_percent_of_their_mean_size": 10.3}}}, {"quantity": "the adsorption energy, in eV", "methods_and_checks": ["Plane-wave PAW DFT on slabs in VASP 6.6.1, with no zero-point terms. A learned potential proposed the structures, r²SCAN+rVV10 converged them, and any other method is a single point on those. Where 17 saddles from the same search were set against experiments, mostly for small molecules on silicon and metals, r²SCAN+rVV10's energy from the gas was off by 0.38 eV on average (70% of their mean size), and too low in 16. Against seven measured activation energies of eliminations from silanes, halodisilanes and germanes in the gas, r²SCAN+rVV10 with zero-point terms was off by 0.18 eV on average (8%), and missed our mark on the changes between like reactions (0.28 eV off, or about 100% of their mean size). On those molecules ωB97M-V (7%) and CCSD(T) (5%) met our marks. The highest step of one atom's removal didn't predict the measured activation energies of eight whole etches of Si and SiO₂, and missed our mark. Three of those, all by halogens or their atoms, had a stage for which no path to a stable product was found, and the other five were off by 0.8 eV on average (about 80%). These checks, and any counts of repeated searches, are from calculations in our DFT code, another code. The quickest 26 of 28 steps that were searched afresh in both codes had the same sort of outcome, though in one a search found only a part of the path. Their r²SCAN+rVV10 barriers and other energies differed by a mean 0.018 eV (under 2%), and by at most 0.05 eV but for two reaction energies (0.13 and 0.28 eV), whose searches probably found different products. The other 2 weren't compared. RPBE has no dispersion term, so can put a state that dispersion binds, as it does a large adsorbed molecule, far too high. The methods' agreement is therefore also counted without it. A value “on a cluster” is a hybrid's on the slab, corrected to the named method on a cluster that is cut from it, and so isn't independent of that hybrid's."], "members": [{"member": "CF₄", "note": "Its own record lists a doubt.", "r²SCAN+rVV10": -0.31, "CCSD(T) on a cluster": -0.19, "HSE06-D3(BJ)": -0.17, "rev-vdW-DF2": -0.2, "RPBE": 0.26, "ωB97M-V on a cluster": -0.2}, {"member": "CHF₃", "note": "Its own record lists a doubt.", "r²SCAN+rVV10": -0.37, "CCSD(T) on a cluster": -0.25, "HSE06-D3(BJ)": -0.23, "rev-vdW-DF2": -0.26, "RPBE": 0.27, "ωB97M-V on a cluster": -0.27}, {"member": "CH₂F₂", "note": "Its own record lists a doubt.", "r²SCAN+rVV10": -0.38, "CCSD(T) on a cluster": -0.29, "HSE06-D3(BJ)": -0.28, "rev-vdW-DF2": -0.28, "RPBE": 0.2, "ωB97M-V on a cluster": -0.3}, {"member": "CH₃F", "note": "Its own record lists a doubt.", "r²SCAN+rVV10": -0.41, "CCSD(T) on a cluster": -0.34, "HSE06-D3(BJ)": -0.33, "rev-vdW-DF2": -0.33, "RPBE": 0.1, "ωB97M-V on a cluster": -0.36}, {"member": "COF₂", "note": "Its own record lists a doubt.", "r²SCAN+rVV10": -0.49, "CCSD(T) on a cluster": -0.4, "HSE06-D3(BJ)": -0.4, "rev-vdW-DF2": -0.4, "RPBE": 0.05, "ωB97M-V on a cluster": -0.41}, {"member": "Cl₂", "note": "Its own record lists a doubt.", "r²SCAN+rVV10": -0.3, "CCSD(T) on a cluster": -0.25, "HSE06-D3(BJ)": -0.27, "rev-vdW-DF2": -0.27, "RPBE": 0.13, "ωB97M-V on a cluster": -0.27}, {"member": "FNO", "note": "Its own record lists a doubt.", "r²SCAN+rVV10": -0.45, "CCSD(T) on a cluster": -0.36, "HSE06-D3(BJ)": -0.33, "rev-vdW-DF2": -0.38, "RPBE": 0.01, "ωB97M-V on a cluster": -0.35}, {"member": "HBr", "note": "Its own record lists a doubt.", "r²SCAN+rVV10": -0.39, "CCSD(T) on a cluster": -0.39, "HSE06-D3(BJ)": -0.41, "rev-vdW-DF2": -0.36, "RPBE": 0.01, "ωB97M-V on a cluster": -0.4}, {"member": "HCOOH", "note": "Its own record lists a doubt. Its path starts with one bond already parted, for which no saddle was located.", "r²SCAN+rVV10": -0.67, "CCSD(T) on a cluster": -0.58, "HSE06-D3(BJ)": -0.57, "rev-vdW-DF2": -0.55, "RPBE": 0.09, "ωB97M-V on a cluster": -0.61}, {"member": "H₂", "note": "Its own record lists a doubt.", "r²SCAN+rVV10": -0.08, "CCSD(T) on a cluster": -0.09, "HSE06-D3(BJ)": -0.1, "rev-vdW-DF2": -0.08, "RPBE": 0.02, "ωB97M-V on a cluster": -0.09}, {"member": "H₂S", "note": "Its own record lists a doubt.", "r²SCAN+rVV10": -0.42, "CCSD(T) on a cluster": -0.42, "HSE06-D3(BJ)": -0.45, "rev-vdW-DF2": -0.42, "RPBE": -0.11, "ωB97M-V on a cluster": -0.43}, {"member": "MeOH", "note": "Its own record lists a doubt.", "r²SCAN+rVV10": -0.77, "CCSD(T) on a cluster": -0.65, "HSE06-D3(BJ)": -0.65, "rev-vdW-DF2": -0.69, "RPBE": -0.01, "ωB97M-V on a cluster": -0.73}, {"member": "NH₃", "note": "Its own record lists a doubt.", "r²SCAN+rVV10": -0.96, "CCSD(T) on a cluster": -0.84, "HSE06-D3(BJ)": -0.92, "rev-vdW-DF2": -0.91, "RPBE": -0.43, "ωB97M-V on a cluster": -0.92}, {"member": "PF₃", "note": "Its own record lists a doubt.", "r²SCAN+rVV10": -0.39, "CCSD(T) on a cluster": -0.31, "HSE06-D3(BJ)": -0.33, "rev-vdW-DF2": -0.29, "RPBE": 0.31, "ωB97M-V on a cluster": -0.34}, {"member": "PF₅", "note": "Its own record lists a doubt.", "r²SCAN+rVV10": -0.47, "HSE06-D3(BJ)": -0.35, "rev-vdW-DF2": -0.35, "RPBE": 0.39, "ωB97M-V on a cluster": -0.35}, {"member": "SF₄", "note": "Its own record lists a doubt.", "r²SCAN+rVV10": -0.49, "CCSD(T) on a cluster": -0.41, "HSE06-D3(BJ)": -0.42, "rev-vdW-DF2": -0.42, "RPBE": 0.08, "ωB97M-V on a cluster": -0.43}], "agreement": {"margin": 0.03, "all methods but CCSD(T) on a cluster and RPBE and ωB97M-V on a cluster": {"on_each_member's_sign": {"agree": 16, "disagree": 0}, "on_each_pair's_order": {"agree": 87, "disagree": 5, "too_close_to_tell": 28}}, "all methods": {"on_each_member's_sign": {"agree": 2, "disagree": 10, "too_close_to_tell": 4}, "on_each_pair's_order": {"agree": 56, "disagree": 35, "too_close_to_tell": 29}}, "HSE06-D3(BJ) against r²SCAN+rVV10": {"on_each_member's_sign": {"agree": 16, "disagree": 0}, "on_each_pair's_order": {"agree": 89, "disagree": 5, "too_close_to_tell": 26}, "mean_difference": 0.0712, "mean_absolute_difference_as_percent_of_the_mean_size": 17.4, "mean_absolute_difference_in_changes_between_members_as_percent_of_their_mean_size": 30.5}, "rev-vdW-DF2 against r²SCAN+rVV10": {"on_each_member's_sign": {"agree": 16, "disagree": 0}, "on_each_pair's_order": {"agree": 92, "disagree": 1, "too_close_to_tell": 27}, "mean_difference": 0.0725, "mean_absolute_difference_as_percent_of_the_mean_size": 15.8, "mean_absolute_difference_in_changes_between_members_as_percent_of_their_mean_size": 21.5}, "RPBE against r²SCAN+rVV10": {"on_each_member's_sign": {"agree": 2, "disagree": 10, "too_close_to_tell": 4}, "on_each_pair's_order": {"agree": 58, "disagree": 32, "too_close_to_tell": 30}, "mean_difference": 0.545, "mean_absolute_difference_as_percent_of_the_mean_size": 118.6, "mean_absolute_difference_in_changes_between_members_as_percent_of_their_mean_size": 98.8}, "ωB97M-V on a cluster against r²SCAN+rVV10": {"on_each_member's_sign": {"agree": 16, "disagree": 0}, "on_each_pair's_order": {"agree": 89, "disagree": 3, "too_close_to_tell": 28}, "mean_difference": 0.0556, "mean_absolute_difference_as_percent_of_the_mean_size": 12.9, "mean_absolute_difference_in_changes_between_members_as_percent_of_their_mean_size": 22.8}, "CCSD(T) on a cluster against r²SCAN+rVV10": {"on_each_member's_sign": {"agree": 15, "disagree": 0}, "on_each_pair's_order": {"agree": 83, "disagree": 0, "too_close_to_tell": 22}, "mean_difference": 0.074, "mean_absolute_difference_as_percent_of_the_mean_size": 16.4, "mean_absolute_difference_in_changes_between_members_as_percent_of_their_mean_size": 22.1}}}, {"quantity": "the reaction energy, in eV", "methods_and_checks": ["Plane-wave PAW DFT on slabs in VASP 6.6.1, with no zero-point terms. A learned potential proposed the structures, r²SCAN+rVV10 converged them, and any other method is a single point on those. Where 17 saddles from the same search were set against experiments, mostly for small molecules on silicon and metals, r²SCAN+rVV10's energy from the gas was off by 0.38 eV on average (70% of their mean size), and too low in 16. Against seven measured activation energies of eliminations from silanes, halodisilanes and germanes in the gas, r²SCAN+rVV10 with zero-point terms was off by 0.18 eV on average (8%), and missed our mark on the changes between like reactions (0.28 eV off, or about 100% of their mean size). On those molecules ωB97M-V (7%) and CCSD(T) (5%) met our marks. The highest step of one atom's removal didn't predict the measured activation energies of eight whole etches of Si and SiO₂, and missed our mark. Three of those, all by halogens or their atoms, had a stage for which no path to a stable product was found, and the other five were off by 0.8 eV on average (about 80%). These checks, and any counts of repeated searches, are from calculations in our DFT code, another code. The quickest 26 of 28 steps that were searched afresh in both codes had the same sort of outcome, though in one a search found only a part of the path. Their r²SCAN+rVV10 barriers and other energies differed by a mean 0.018 eV (under 2%), and by at most 0.05 eV but for two reaction energies (0.13 and 0.28 eV), whose searches probably found different products. The other 2 weren't compared. RPBE has no dispersion term, so can put a state that dispersion binds, as it does a large adsorbed molecule, far too high. The methods' agreement is therefore also counted without it. A value “on a cluster” is a hybrid's on the slab, corrected to the named method on a cluster that is cut from it, and so isn't independent of that hybrid's."], "members": [{"member": "CF₄", "note": "Its own record lists a doubt. It's to the lowest product found. The path's own is +0.13 eV in r²SCAN+rVV10.", "r²SCAN+rVV10": -0.04, "HSE06-D3(BJ)": 0.04, "rev-vdW-DF2": -0.08, "RPBE": -0.14}, {"member": "CHF₃", "note": "Its own record lists a doubt. It's to the lowest product found. The path's own is +0.21 eV in r²SCAN+rVV10.", "r²SCAN+rVV10": -0.1, "HSE06-D3(BJ)": -0.04, "rev-vdW-DF2": -0.14, "RPBE": -0.2}, {"member": "CH₂F₂", "note": "Its own record lists a doubt. It's to the lowest product found. The path's own is +0.14 eV in r²SCAN+rVV10.", "r²SCAN+rVV10": -0.1, "HSE06-D3(BJ)": -0.05, "rev-vdW-DF2": -0.14, "RPBE": -0.18}, {"member": "CH₃F", "note": "Its own record lists a doubt. It's to the lowest product found. The path's own is +0.12 eV in r²SCAN+rVV10.", "r²SCAN+rVV10": -0.08, "HSE06-D3(BJ)": -0.07, "rev-vdW-DF2": -0.15, "RPBE": -0.27}, {"member": "COF₂", "note": "Its own record lists a doubt. It's to the lowest product found. The path's own is -0.17 eV in r²SCAN+rVV10.", "r²SCAN+rVV10": -0.48, "HSE06-D3(BJ)": -0.43, "rev-vdW-DF2": -0.5, "RPBE": -0.53}, {"member": "Cl₂", "note": "Its own record lists a doubt. It's to the lowest product found. The path's own is +1.51 eV in r²SCAN+rVV10.", "r²SCAN+rVV10": 1.44, "HSE06-D3(BJ)": 1.44, "rev-vdW-DF2": 1.33, "RPBE": 1.14}, {"member": "FNO", "note": "Its own record lists a doubt.", "r²SCAN+rVV10": 0.03, "CCSD(T) on a cluster": -0.01, "HSE06-D3(BJ)": 0.03, "rev-vdW-DF2": 0.0, "RPBE": -0.17, "ωB97M-V on a cluster": 0.06}, {"member": "HBr", "note": "Its own record lists a doubt. It's to the lowest product found. The path's own is +0.61 eV in r²SCAN+rVV10.", "r²SCAN+rVV10": 0.44, "HSE06-D3(BJ)": 0.39, "rev-vdW-DF2": 0.32, "RPBE": 0.04}, {"member": "HCOOH", "note": "Its own record lists a doubt. It's to the lowest product found. The path's own is +0.63 eV in r²SCAN+rVV10.", "r²SCAN+rVV10": 0.44, "HSE06-D3(BJ)": 0.47, "rev-vdW-DF2": 0.37, "RPBE": 0.21}, {"member": "H₂", "note": "Its own record lists a doubt. It's to the lowest product found. The path's own is +1.35 eV in r²SCAN+rVV10.", "r²SCAN+rVV10": 1.16, "HSE06-D3(BJ)": 1.02, "rev-vdW-DF2": 0.98, "RPBE": 0.62}, {"member": "H₂S", "note": "Its own record lists a doubt. It's to the lowest product found. The path's own is +0.94 eV in r²SCAN+rVV10.", "r²SCAN+rVV10": 0.73, "HSE06-D3(BJ)": 0.68, "rev-vdW-DF2": 0.59, "RPBE": 0.32}, {"member": "MeOH", "note": "Its own record lists a doubt. It's to the lowest product found. The path's own is +0.35 eV in r²SCAN+rVV10.", "r²SCAN+rVV10": 0.12, "HSE06-D3(BJ)": 0.14, "rev-vdW-DF2": 0.04, "RPBE": -0.12}, {"member": "NH₃", "note": "Its own record lists a doubt.", "r²SCAN+rVV10": 0.56, "CCSD(T) on a cluster": 0.6, "HSE06-D3(BJ)": 0.52, "rev-vdW-DF2": 0.45, "RPBE": 0.25, "ωB97M-V on a cluster": 0.54}, {"member": "PF₃", "note": "Its own record lists a doubt. It's to the lowest product found. The path's own is +0.41 eV in r²SCAN+rVV10.", "r²SCAN+rVV10": 0.07, "HSE06-D3(BJ)": 0.06, "rev-vdW-DF2": 0.03, "RPBE": 0.02}, {"member": "PF₅", "note": "Its own record lists a doubt. It's to the lowest product found. The path's own is +0.09 eV in r²SCAN+rVV10.", "r²SCAN+rVV10": -0.15, "HSE06-D3(BJ)": -0.14, "rev-vdW-DF2": -0.17, "RPBE": -0.13}, {"member": "SF₄", "note": "Its own record lists a doubt. It's to the lowest product found. The path's own is +0.31 eV in r²SCAN+rVV10.", "r²SCAN+rVV10": -0.45, "HSE06-D3(BJ)": -0.38, "rev-vdW-DF2": -0.46, "RPBE": -0.33}], "agreement": {"margin": 0.03, "all methods but RPBE and CCSD(T) on a cluster and ωB97M-V on a cluster": {"on_each_member's_sign": {"agree": 13, "disagree": 1, "too_close_to_tell": 2}, "on_each_pair's_order": {"agree": 108, "disagree": 0, "too_close_to_tell": 12}}, "all methods": {"on_each_member's_sign": {"agree": 12, "disagree": 3, "too_close_to_tell": 1}, "on_each_pair's_order": {"agree": 101, "disagree": 5, "too_close_to_tell": 14}}, "HSE06-D3(BJ) against r²SCAN+rVV10": {"on_each_member's_sign": {"agree": 14, "disagree": 1, "too_close_to_tell": 1}, "on_each_pair's_order": {"agree": 112, "disagree": 0, "too_close_to_tell": 8}, "mean_difference": 0.00563, "mean_absolute_difference_as_percent_of_the_mean_size": 10.5, "mean_absolute_difference_in_changes_between_members_as_percent_of_their_mean_size": 10.4}, "rev-vdW-DF2 against r²SCAN+rVV10": {"on_each_member's_sign": {"agree": 14, "disagree": 0, "too_close_to_tell": 2}, "on_each_pair's_order": {"agree": 110, "disagree": 0, "too_close_to_tell": 10}, "mean_difference": -0.07, "mean_absolute_difference_as_percent_of_the_mean_size": 17.5, "mean_absolute_difference_in_changes_between_members_as_percent_of_their_mean_size": 9.3}, "RPBE against r²SCAN+rVV10": {"on_each_member's_sign": {"agree": 13, "disagree": 1, "too_close_to_tell": 2}, "on_each_pair's_order": {"agree": 103, "disagree": 5, "too_close_to_tell": 12}, "mean_difference": -0.191, "mean_absolute_difference_as_percent_of_the_mean_size": 52.3, "mean_absolute_difference_in_changes_between_members_as_percent_of_their_mean_size": 33.7}, "CCSD(T) on a cluster against r²SCAN+rVV10": {"on_each_member's_sign": {"agree": 1, "disagree": 0, "too_close_to_tell": 1}, "on_each_pair's_order": {"agree": 1, "disagree": 0}, "mean_difference": 0.0, "mean_absolute_difference_as_percent_of_the_mean_size": 13.6, "mean_absolute_difference_in_changes_between_members_as_percent_of_their_mean_size": 15.1}, "ωB97M-V on a cluster against r²SCAN+rVV10": {"on_each_member's_sign": {"agree": 1, "disagree": 0, "too_close_to_tell": 1}, "on_each_pair's_order": {"agree": 1, "disagree": 0}, "mean_difference": 0.005, "mean_absolute_difference_as_percent_of_the_mean_size": 8.5, "mean_absolute_difference_in_changes_between_members_as_percent_of_their_mean_size": 9.4}}}]}